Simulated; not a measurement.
{"material": "amorphous Ni₆₈Si₂₇W₅", "nominal_atomic_percent": {"Ni": 68.0, "Si": 27.0, "W": 5.0}, "how_its_cells_were_made": "The learned potential PET-MAD-S 1.6 cooled 6 melts of about 100 atoms (starting temperature 1800 to 1900 K) at 20 to 63 K/ps, with its pressure corrected to DFT's, to 45% of their starting temperature, and then to 300 K in a few ps. VASP, in r²SCAN at one k-point, without spin, then relaxed each glass's atoms and volume at 0 K. So fast a quench leaves more disorder than a real glass has, and the composition may really crystallise or unmix.", "cell": "Number 1 of 6. One cell's values scatter about the glass's.", "atoms_in_the_cell": {"Ni": 68, "Si": 27, "W": 5}, "structure": {"method": "A learned potential's quench, relaxed in r²SCAN by VASP.", "cubic_cell_side_angstrom": 10.377, "positions_angstrom": {"Ni": [[2.31, 4.77, 0.07], [8.8, 9.58, 5.77], [6.05, 1.06, 3.74], [9.18, 7.66, 0.35], [5.63, 3.54, 4.27], [9.38, 9.35, 8.11], [2.46, 9.78, 9.14], [1.33, 4.58, 3.17], [7.38, 6.9, 1.92], [6.33, 5.96, 5.71], [5.86, 9.03, 3.22], [6.22, 4.14, 10.29], [3.05, 6.1, 2.01], [8.61, 3.47, 0.4], [2.24, 8.6, 5.3], [2.12, 2.11, 9.61], [6.35, 6.96, 9.91], [10.1, 2.48, 9.24], [5.46, 2.86, 8.13], [4.64, 7.69, 5.57], [8.37, 4.5, 8.49], [10.07, 6.44, 4.22], [7.83, 7.62, 4.28], [6.33, 9.43, 5.54], [3.12, 3.55, 5.02], [2.16, 10.27, 2.87], [5.92, 1.47, 10.15], [9.93, 1.38, 5.26], [7.67, 1.42, 1.74], [1.01, 1.15, 7.59], [1.14, 9.08, 0.75], [9.42, 9.92, 1.44], [8.4, 0.57, 9.88], [7.73, 5.13, 3.79], [3.77, 4.56, 8.47], [8.86, 1.25, 7.44], [3.72, 1.66, 3.53], [1.25, 7.79, 2.79], [6.2, 8.03, 7.63], [7.16, 9.18, 1.13], [9.61, 5.64, 1.92], [3.13, 6.09, 6.38], [0.08, 7.59, 6.47], [4.17, 5.62, 4.29], [1.3, 2.12, 3.59], [9.61, 3.24, 2.58], [8.67, 5.56, 6.14], [8.45, 6.92, 8.46], [5.01, 7.56, 1.39], [2.91, 7.5, 10.19], [6.18, 5.32, 8.06], [4.27, 7.01, 8.3], [0.63, 1.32, 1.16], [9.81, 3.42, 6.89], [8.03, 9.96, 3.51], [5.23, 2.61, 1.86], [7.94, 2.59, 4.09], [10.26, 5.29, 9.89], [3.07, 2.52, 7.27], [1.02, 5.02, 5.89], [0.11, 9.51, 4.01], [5.5, 5.16, 2.11], [3.59, 0.77, 0.75], [1.89, 5.98, 8.44], [3.65, 7.97, 3.41], [0.58, 7.87, 9.08], [2.51, 2.75, 1.58], [2.37, 0.76, 5.45]], "Si": [[4.46, 5.75, 10.37], [4.03, 1.09, 8.75], [5.57, 0.29, 1.68], [8.05, 5.63, 0.14], [0.27, 0.18, 9.58], [9.31, 7.99, 2.62], [0.58, 9.83, 6.25], [7.22, 3.66, 2.15], [1.27, 2.72, 5.82], [7.51, 0.99, 5.56], [9.69, 4.14, 4.61], [3.3, 9.03, 1.42], [7.99, 7.69, 6.44], [1.39, 3.79, 8.27], [7.59, 8.85, 9.36], [4.12, 9.92, 4.47], [3.68, 4.0, 2.86], [1.04, 6.7, 0.8], [9.7, 1.06, 3.03], [0.54, 3.58, 0.85], [10.21, 5.7, 7.71], [4.76, 4.35, 6.4], [2.03, 6.46, 4.4], [5.85, 6.83, 3.6], [4.13, 3.13, 10.3], [2.24, 8.03, 7.56], [7.61, 2.49, 8.92]], "W": [[4.19, 9.54, 7.1], [5.06, 9.3, 9.72], [6.51, 0.36, 7.85], [4.94, 1.57, 5.95], [7.25, 3.46, 6.34]]}}, "density": {"method": "The volume that VASP's r²SCAN gave after the learned potential's quench.", "known_error": "Against 31 measured amorphous metals it was 3% high on average, and its root-mean-square error in a change was 9%.", "g_per_cm3": 8.42}, "resistivity": {"method": "Calculated by the Kubo–Greenwood formula, in r²SCAN without spin, by our plane-wave PAW DFT code, at 500 eV on a shifted 3×3×3 mesh. The formula's delta function is broadened to a half-width of 0.1 eV at 1/e of its height. The conductivity is averaged over the axes. The structure is VASP's relaxed one, with no thermal motion, so the temperature enters only by the Fermi function. Spin–orbit coupling, localisation beyond the cell, and a real sample's impurities, voids and surfaces are left out.", "known_error": "It narrowly missed our bar on 93 measured amorphous metals with under 40% of Mn, Fe and Co. It was about 10% low on average, and the root-mean-square error of the logarithm was 26% (32% among films), against 53% for one constant. By a split made afterwards, the 71 that are based on transition metals give 21% against 28%, with 83% of clearly different pairs in the right order, where our bar is 85%. All ten that measure over 300 µΩ cm came out at 0.4 to 0.7 of that. Only one of the 93 held nitrogen, and none was a boride or phosphide of an early transition metal.", "cautions": ["Some of these results are doubtful; see the notes after them."], "at_300_k_microohm_cm": 135.0, "at_other_broadenings_microohm_cm": {"0.05 eV": 149.0, "0.2 eV": 128.0, "0.4 eV": 139.0}, "notes_on_the_results": {"cautions": ["In this cell, the program found no broadening at which the conductivity is level at 300 K.", "Among the checked alloys that were calculated at 100 to 200 µΩ cm, one constant did as well as this method (22%), so a small difference from another such alloy may not be real."]}}, "density_of_states": {"method": "Our sums over the same levels, in r²SCAN without spin, by our plane-wave PAW DFT code, each broadened by exp(−x²/s²) with s = 0.15 eV, and counting both spins.", "known_error": "It wasn't checked against measurements. A measured Sommerfeld coefficient is larger than the bare one, by the electrons' coupling to vibrations and spins.", "at_the_fermi_level_per_ev_and_atom": 0.63}, "run_times": ["r²SCAN ground state and Kubo–Greenwood sums in our DFT code (100 atoms): 146 s on 16 vCPUs (AMD EPYC)."]}